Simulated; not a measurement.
{"formula": "Zn2NF", "space_group": "I-42d", "property": "band gap", "method": {"name": "HSE06, without phonons or spin–orbit coupling, but for the values that name the coupling", "program": "dft", "known_error": "In our tests on 150 semiconductors to which it gave 1 to 4 eV, HSE06 missed the measured gap by 0.3 eV on average, and was up to about 1 eV too narrow in ionic ones."}, "notes": ["Coordinates of k are in the reciprocal axes of the conventional cell."], "caution": "The crystal's structure or ground state is in some doubt; see the notes after the results.", "values": {"band_gap_eV": 2.35, "gap_type": "indirect", "valence_top_at": "zone-boundary point k = (0.5, 0.5, 0)", "conduction_bottom_at": "Γ", "least_direct_gap_eV": 2.44, "least_direct_gap_at": "Γ", "band_gap_with_spin_orbit_eV": 2.34}, "measured": ["Measured on Zn2NF (phase not stated): band gap 2.8 eV."], "structure": {"cell": {"a": 4.636, "c": 9.806}, "sites": [["Zn", "8d", 0.1866, 0.25, 0.125], ["N", "4a", 0, 0, 0], ["F", "4b", 0, 0, 0.5]], "relaxed_in": "r²SCAN", "starting_structure": "a calculated one from the Alexandria database"}, "ground_state": {"method": "r²SCAN", "program": "dft", "energy_above_hull_meV_per_atom": 29, "band_gap_eV": 1.32, "magnetic_order": "none"}, "notes_on_the_results": {"notes": ["The gap with spin–orbit coupling is HSE06's, less the 0.01 eV that the coupling takes from the gap in r²SCAN on this structure.", "The remaining notes are on the crystal's structure and ground state.", "The crystal lies 29 meV per atom above another structure of this formula, one from our own calculations in space group Pbam."]}, "run_times": {"this_property": ["HSE06 single point with band energies (8 atoms, 147 k-points, bands at 4 k-points): 14 s on 16 vCPUs (AMD EPYC).", "r²SCAN+SOC single point with band energies (8 atoms, 75 k-points, with a search for the band edges over many further k-points): 10 s on 16 vCPUs (AMD EPYC).", "Together these used 6.4 vCPU-minutes.", "Of these, the runs added for a study of the band edges with spin–orbit coupling (methods run: r²SCAN+SOC) used 2.7 vCPU-minutes.", "A calculation may also rest on runs that weren't added for it."]}}